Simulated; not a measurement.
{"formula": "Mg2GeO4", "space_group": "Fd-3m", "property": "dielectric response", "method": {"name": "r²SCAN perturbation theory, at 0 K", "program": "dft", "known_error": "In our tests against measurements, in r²SCAN, electronic permittivities of main-group and closed-shell compounds were typically 4% too high (65 crystals), and static ones under 20 were 4% off (85, mostly measured at room temperature)."}, "notes": ["The indices and the reflectance, at normal incidence, hold well below the gap and above the vibrations, and the polarisability is by Clausius and Mossotti's relation.", "Tensors have x along a and y in the plane of a and b, and a Born tensor is that of the atom at its site's listed position, with a row for each direction of the field.", "The listed frequencies are harmonic, at Γ and transverse, with each degenerate set given once. Stability away from Γ wasn't calculated.", "The remaining notes are on the crystal's structure and ground state.", "The measured crystal that matches it was made under high pressure, and may be only metastable at normal pressure.", "The gap in r²SCAN is typically 20 to 30% too narrow, by our tests."], "caution": "The crystal's structure or ground state is in some doubt; see the notes after the results.", "structure": {"origin_choice": 2, "cell": {"a": 8.248}, "sites": [["Mg", "16c", 0, 0, 0], ["Ge", "8b", 0.375, 0.375, 0.375], ["O", "32e", 0.2502, 0.2502, 0.2502]], "relaxed_in": "r²SCAN", "starting_structure": "a measured one from the Crystallography Open Database"}, "values": {"static_permittivity": 8.03, "electronic_permittivity": 3.17, "ionic_permittivity": 4.86, "refractive_index": 1.78, "principal_refractive_indices": [1.78, 1.78, 1.78], "birefringence": 0.0, "reflectance_below_the_gap": 0.079, "electronic_polarisability_Å3_per_formula_unit": 7.03, "static_permittivity_tensor": [[8.03, 0, 0], [0, 8.03, 0], [0, 0, 8.03]], "electronic_permittivity_tensor": [[3.17, 0, 0], [0, 3.17, 0], [0, 0, 3.17]], "born_charges_e": [{"site": "Mg", "mean": 2.15, "tensor": [[2.15, -0.19, -0.19], [-0.19, 2.15, -0.19], [-0.19, -0.19, 2.15]]}, {"site": "Ge", "mean": 3.22}, {"site": "O", "mean": -1.88, "tensor": [[-1.88, -0.31, -0.31], [-0.31, -1.88, -0.31], [-0.31, -0.31, -1.88]]}], "infrared_active_frequencies_cm-1": [267, 404, 481, 663], "permittivity_that_each_adds": [0.32, 3.54, 0.08, 0.92], "other_optical_frequencies_cm-1": [212, 214, 336, 343, 344, 429, 519, 521, 551, 666, 758, 771], "highest_polar_longitudinal_frequency_cm-1": 807}, "measured": ["The measured highest zone-centre phonon that isn't an LO mode is 777 cm⁻¹, at room temperature (quoted by Pramanik et al., arXiv:2012.13310, 2020).", "The measured refractive index is 1.769, on a powder (Swanson et al., NBS Circular 539, 1960).", "A measured frequency includes anharmonicity, which a harmonic one leaves out, and a mode that the measurement doesn't see can lie higher.", "An index that is measured with visible or near-infrared light lies above its long-wavelength limit, and the more so the nearer the light is to the gap.", "Measured: highest zone-centre phonon 777 cm⁻¹ (powder, Raman)."], "ground_state": {"method": "r²SCAN", "program": "dft", "energy_above_hull_meV_per_atom": 0, "magnetic_order": "none"}, "notes_on_the_results": {"notes": ["Of the 4.86 that the ions add to the mean permittivity, 3.54 comes from the vibration at 404 cm⁻¹ (kinetic energy 59% Mg and 40% O) and 0.92 from that at 663 cm⁻¹ (84% O and 16% Ge). The lowest vibration that adds 0.1 or more is at 267 cm⁻¹ (40% Mg, 33% Ge and 28% O), and adds 0.32. The polar vibrations' mean frequency, weighted by what each adds and taken over inverse squares, is 412 cm⁻¹.", "The lowest optical vibration's kinetic energy is 76% Ge and 24% O, and the highest one's 100% O.", "The structure's symmetry forbids piezoelectricity.", "The remaining notes are on the crystal's structure and ground state.", "Learned potentials relaxed some other structures of this formula and put them higher, and DFT didn't calculate them, so one may still be lower."]}, "run_times": {"this_property": ["r²SCAN DFPT Γ-point phonons, permittivity and Born charges with their ground state (14 atoms, 4×4×4 k-mesh, 4×4×4 k-mesh for the field's response in a reduced basis): 1.7 min on 16 vCPUs (Intel Xeon)."]}}